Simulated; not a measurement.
{"step": "BF* + H* → HF* + B*", "face": "Ir(100)", "about": "Part of a network of reactions for the thermal atomic layer deposition of Ir on itself. The slab was cut from the crystal at rev-vdW-DF2's lattice (a = 3.859 Å), and is 7.7 Å thick, with its lowest 60% of atoms held. In rev-vdW-DF2 its surface energy is 22% above that of the lowest face that was tried, (111). In rev-vdW-DF2's tests of this slab with Cl, CO and an adatom, a finer k-mesh than the energies' moved an energy of adsorption by up to 0.009 eV (0.5%), a wider cell (where the site was the same) by 0.02 eV (0.9%), and more held layers by 0.06 eV (3.3%), where the percentages are of those energies' mean size. This face is as it was cut. A real clean Ir(100) takes on a denser, nearly hexagonal top layer, which many adsorbates undo, and which wasn't calculated.", "method": "Plane-wave PAW DFT in our DFT code. rev-vdW-DF2 made the structures and vibrations, from starts that learned potentials proposed, and r²SCAN+rVV10, optB88-vdW and RPBE are single points on those structures. optB88-vdW is close kin to rev-vdW-DF2, so their agreement shows little, and RPBE has no dispersion, so it binds large fragments too weakly. A star marks what is adsorbed. Each fragment is alone in its cell on a clean face, where a film that grows is crowded and rough. Energies are electronic, with no zero-point energy unless they say so. The slab is Ir80, with its lowest 48 atoms held, in a cell of 1.19 nm² by 25 Å, with a dipole correction. Its k-mesh is 2×2 shifted for structures and 3×3 shifted for energies, which are extrapolated from a Gaussian smearing of 0.2 eV. Each energy had a search for lower electronic states. rev-vdW-DF2's also tested for a magnet, and the other methods have spin only where it found one. Wavenumbers are with the slab held still, so by the reduced mass the stretch of a bond to one of its atoms is too low, by up to about half where that atom is much the lighter. Reactants and products are each at their lowest found, and apart, from runs that aren't among those timed here. Atoms count as bonded within 1.22 times the sum of their covalent radii plus 0.1 Å, and hollows of different stacking aren't told apart.", "search": "The learned potential PET-MAD began 18 scans and 40 guesses with the bonds half made, and refined the lowest, which it also tried at 24 other places. Another learned potential climbed from 32 copies of the lowest tops. DFT tried 1 of the lowest paths, and a lower one may exist. Moves between sites and conformers are taken to be faster than the step. One calculator jumped between all these structures, which is the likely cause of any warning on its trajectory's energy.", "known_errors": ["Against 15 barriers of small molecules on Ru, Rh, Ir and NiAl, derived from measurements (three are those of functionals that match molecular beams, one of them RPBE), the mean absolute error was 0.41 eV (46% of the mean size) in rev-vdW-DF2, 0.50 (55%) in r²SCAN+rVV10, 0.35 (39%) in optB88-vdW and 0.16 (18%) in RPBE. On average rev-vdW-DF2 put the 7 from the gas 0.56 eV (77%) too low, the 5 splittings on the surface 0.29 eV (31%) too low and the 3 recombinations 0.28 eV (22%) too high. In rev-vdW-DF2, 29 differences between them of over 0.2 eV (0.87 on average) were 58% off, and 86% had the right sign. So rev-vdW-DF2 missed our pass mark (0.2 eV and 25%, with differences under 50% off and 85% right in sign). RPBE met it. Trends between faces are barely tested. No measured case had a halogen, a precursor or a large ligand, or was on Mo or a silicide.", "A random 162 steps were searched again on PET-MAD alone, about three times as hard and from another seed. In rev-vdW-DF2 its top was over 0.1 eV lower (about 14% of a typical barrier) in 24, and that much higher in 11. Only 10 of the lower ones were converged saddles that lead to the products, and those were at most 0.5 eV lower.", "As a test of the program alone, VASP made r²SCAN+rVV10 single points on the same structures for 1099 steps of smaller fragments without spin. Its barriers differed from our DFT code's by a mean 0.004 eV (0.6% of their mean size), and by at most 0.03."], "outcome": "The top is a saddle that was converged on DFT's forces, with a negative curvature along its mode. DFT relaxations from its two sides gave the structures before and after it. Those could stop at 0.05 eV/Å, so either may be a shelf and no true minimum.", "top_above_the_reactants_eV": {"rev-vdW-DF2": 1.95, "r²SCAN+rVV10": 2.09, "optB88-vdW": 2.01, "RPBE": 1.95, "range": "0.14 eV, 7% of their mean size (0.14 eV without RPBE)"}, "reaction_energy_eV": {"rev-vdW-DF2": 1.68, "r²SCAN+rVV10": 1.79, "optB88-vdW": 1.7, "RPBE": 1.49, "range": "0.30 eV, 18% of their mean size (0.11 eV without RPBE)", "signs": "agree"}, "rates": {"about": "By transition-state theory, at kT/h over the highest in free energy of the top and the two sides, with no tunnelling, diffusion or count of equivalent paths. Where two fragments meet, a constant is per site, and is to be multiplied by both coverages. The adsorbate's atoms vibrate harmonically on a rigid slab, with imaginary modes and those under 50 cm⁻¹ raised to that, which understates the entropy of what is loosely bound.", "°C": [200, 300, 400], "forward": {"rev-vdW-DF2_zero_point_change_to_the_top_eV": -0.03, "rev-vdW-DF2_prefactor_over_the_top_at_300_°C_per_s": "6.9e+12", "log10_rate_constant_per_s": {"rev-vdW-DF2": [-7.6, -4.0, -1.5], "r²SCAN+rVV10": [-9.2, -5.3, -2.6], "optB88-vdW": [-8.3, -4.6, -1.9], "RPBE": [-7.7, -4.1, -1.5], "range": [1.6, 1.3, 1.1], "range_without_RPBE": [1.6, 1.3, 1.1]}}, "backward": {"rev-vdW-DF2_zero_point_change_to_the_top_eV": -0.06, "rev-vdW-DF2_prefactor_over_the_top_at_300_°C_per_s": "3.2e+10", "log10_rate_constant_per_s": {"rev-vdW-DF2": [8.3, 8.7, 8.9], "r²SCAN+rVV10": [7.9, 8.3, 8.6], "optB88-vdW": [7.8, 8.2, 8.5], "RPBE": [6.2, 6.9, 7.4], "range": [2.1, 1.8, 1.5], "range_without_RPBE": [0.5, 0.5, 0.4]}}}, "in_rev-vdW-DF2": {"apart": {"BF*": "B to 4 Ir", "H*": "H to 2 Ir", "B*": "B to 5 Ir", "HF*": "no bond to the slab"}, "along_the_path": {"before": {"eV_against_the_top_on_the_structures_mesh": -1.85, "parting_B1–F2_Å": 1.33, "forming_F2–H3_Å": 2.75, "bonded": "B to 4 Ir; H to 1 Ir"}, "top": {"eV_against_the_top_on_the_structures_mesh": 0.0, "parting_B1–F2_Å": 1.67, "forming_F2–H3_Å": 1.07, "bonded": "B to 4 Ir"}, "after": {"eV_against_the_top_on_the_structures_mesh": -0.23, "parting_B1–F2_Å": 3.42, "forming_F2–H3_Å": 0.94, "bonded": "B to 5 Ir"}}, "at_the_top": {"bonds_to_the_slab_Å": {"B1–Ir(s)": [2.15, 2.17, 2.17, 2.17]}, "own_bonds_Å": {"B1–F2": 1.67, "F2–H3": 1.07}, "bader_charge_e": 0.35, "bader_charges_e": {"B1": 0.52, "F2": -0.72, "H3": 0.56}, "work_function_eV": {"clean": 5.81, "with_it": 5.71}, "d_band_centre_of_the_bonded_atoms_when_clean_eV": -2.02, "largest_move_of_a_slab_atom_Å": 0.06, "wavenumbers_cm-1": "603i 126 167 346 426 494 588 663 1799", "structure_Å": "B1 0.00 0.00 1.03; F2 0.35 0.35 2.62; H3 1.02 1.02 2.13; Ir(s) -1.36 1.37 0.04; Ir(s) -1.36 -1.36 0.06; Ir(s) 1.38 1.38 0.06; Ir(s) 1.37 -1.36 0.04"}}, "run_times": ["a search for a fragment's poses with the learned potential PET-MAD (82 atoms): 163 s on 16 vCPUs (Intel Xeon).", "a search for a step's saddles with the learned potential PET-MAD (83 atoms): 2,726 s on 16 vCPUs (Intel Xeon).", "rev-vdW-DF2 search for a saddle and its ends in our DFT code, with the learned potential PET-MAD choosing the steps (83 atoms): 1,065 s on 16 vCPUs (Intel Xeon).", "rev-vdW-DF2 relaxation of a slab in our DFT code (80 atoms): 58 s on 16 vCPUs (Intel Xeon).", "rev-vdW-DF2 single point on a slab in our DFT code, with a search for lower electronic states, 3 runs (80 to 83 atoms): 29 to 641 s each on 16 vCPUs (AMD EPYC).", "r²SCAN+rVV10 single point on a slab in our DFT code, with a search for lower electronic states, 2 runs (80 to 83 atoms): 193 to 350 s each on 16 vCPUs (AMD EPYC, Intel Xeon).", "optB88-vdW single point on a slab in our DFT code, with a search for lower electronic states, 2 runs (80 to 83 atoms): 49 to 77 s each on 16 vCPUs (AMD EPYC).", "RPBE single point on a slab in our DFT code, with a search for lower electronic states, 2 runs (80 to 83 atoms): 44 to 56 s each on 16 vCPUs (AMD EPYC).", "searches for saddles and their ends with a learned potential, and not DFT (83 atoms): 18 s on one shared H100.", "rev-vdW-DF2 force constants of an adsorbate by finite differences in our DFT code (83 atoms): 358 s on 16 vCPUs (AMD EPYC)."]}